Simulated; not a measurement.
{"formula": "Ta3Nb2W", "space_group": "P2_1/m", "property": "optical response and colour of a metal", "method": {"name": "r²SCAN", "program": "dft", "known_error": "In our tests on 21 metals, its reflectance near 633 nm missed the measured one by 4 percentage points in the median, but by 19 to 28 in copper, TiN and AuAl₂, and in an earlier test by 38 in VN."}, "notes": ["The spectrum is that of independent particles, without local fields or spin–orbit coupling. The free electrons' damping isn't calculated, but taken as 0.1 eV. The transitions between bands are smeared by 0.1 eV, and their lifetimes, which would smooth peaks and dips, are left out.", "A reflectance is a flat surface's at normal incidence, and the colour is that of its mirror reflection in daylight. They and ε are means over polarisations. The film is free-standing and has that mean ε, and the sunlight is AM1.5G. The sphere is far smaller than the wavelength, and a value for a range is a mean over photon energy.", "The lowest plasmon is taken as the first energy at which ε₁ rises through zero with an ε₂ under 2, or under 5 if that zero is sharp. The strongest peak of energy loss can lie far higher. Over 8 eV ε₁ often grazes zero, so the plasmon can be many eV wide, and another zero could have counted. Its energy hasn't been tested against measurement."], "structure": {"cell": {"a": 6.582, "b": 3.263, "c": 9.853, "beta": 90.79}, "sites": [["Ta", "2e", 0.1198, 0.25, 0.4126], ["Ta", "2e", 0.6256, 0.25, 0.7528], ["Ta", "2e", 0.6314, 0.25, 0.0854], ["Nb", "2e", 0.1177, 0.25, 0.0873], ["Nb", "2e", 0.628, 0.25, 0.4139], ["W", "2e", 0.1274, 0.25, 0.7479]], "relaxed_in": "r²SCAN", "starting_structure": "a calculated one from the Alexandria database"}, "values": {"unscreened_plasma_energy_of_free_electrons_eV": 6.96, "least_unscreened_plasma_energy_over_polarisations_eV": 5.62, "polarisation_of_plasmon_and_onset": "in the direction in which the crystal conducts best", "lowest_plasmon_eV": 22.57, "interband_onset_eV": null, "reflectance_percent": {"450 nm": 50, "550 nm": 49, "633 nm": 51, "650 nm": 52}, "permittivity_at_633_nm": {"ε1": -0.85, "ε2": 16}, "interband_ε2": {"0.5 eV": 90, "0.75 eV": 33, "1 eV": 15, "1.25 eV": 12, "1.5 eV": 12, "2 eV": 15, "3 eV": 19, "5 eV": 20}, "plasmonic_quality_−ε1/ε2_at_633_nm": 0.05, "colour_CIELAB": {"L*": 76, "a*": 1, "b*": 0, "C*": 1}, "sunlight_absorbed_by_an_opaque_piece_percent": 33, "daylight_through_a_10_nm_film_percent": 26, "width_of_hyperbolic_range_eV": 0.0, "absorption_of_a_small_sphere_in_water_um2_per_um3": {"400 to 700 nm": 14, "700 to 1350 nm": 5.3}, "mean_interband_ε2_from_800_to_2500_nm": 25}, "ground_state": {"method": "r²SCAN", "program": "dft", "energy_above_hull_meV_per_atom": 23, "magnetic_order": "none"}, "notes_on_the_results": {"notes": ["The free electrons' plasma energy is 6.96 eV (7.8 along b, 7.3 along a and 5.6 along c). The plasmon is given for light polarised in the direction in which the crystal conducts best. That polarisation's ε₁ first rises through zero at 2.09 eV, but with an ε₂ of 16 that is too damped to count as a plasmon. The lowest zero that is sharp, or has little loss, is the plasmon at 22.57 eV.", "Up to 8 eV, the mean ε₂ of the transitions between bands has local peaks of 19 at 3.0 eV and 21 at 5.2 eV. For light polarised in the direction in which the crystal conducts best, the ε₂ of the transitions between bands is already over 1 at 0.3 eV, the lowest energy that is looked at, so no onset is given. A clear window, in which it stays under 1 just above the plasmon, is looked for only where the plasmon lies under 5 eV.", "Between 0.5 and 5 eV, a small sphere of it in water absorbs with its most prominent peak at 4.24 eV, where its cross-section for each volume is 30 μm² per μm³ and ε is 1.2 + 13i for the polarisation that absorbs most. The sphere's plasmon needs ε₁ near −3.5 and a small ε₂.", "From 3.21 eV to 3.43 eV, ε₁ is negative for one polarisation and positive for another, and that is the widest of several such stretches. But to count as hyperbolic it has to be larger in size than ε₂ in both, and no such range is 0.05 eV wide. Within that stretch it comes nearest at 3.29 eV, where ε is −0.35 + 18i at 35° from a and 0.33 + 18i at 34° from c.", "The remaining notes are on the crystal's structure and ground state.", "Another structure of this formula, one from Alexandria in space group Imma, lies 5 meV per atom below the crystal."]}, "run_times": {"this_property": ["r²SCAN single point with independent-particle optics (12 atoms, 300 k-points, 150-point k-mesh for the optics, 207 bands, k·p interpolation between the k-points): 1.9 min on 16 vCPUs (Intel Xeon)."]}}